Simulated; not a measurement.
{"formula": "LiGeF5", "space_group": "C2/c", "property": "band gap", "method": {"name": "HSE06, without phonons or spin–orbit coupling, but for the values that name the coupling", "program": "dft"}, "values": {"band_gap_eV": 8.1, "gap_type": "direct", "valence_top_at": "Γ", "conduction_bottom_at": "Γ", "least_direct_gap_eV": 8.1, "band_gap_with_spin_orbit_eV": 8.1}, "structure": {"cell": {"a": 7.8, "b": 6.81, "c": 7.316, "beta": 118.37}, "sites": [["Li", "4e", 0, 0.4245, 0.25], ["Ge", "4a", 0, 0, 0], ["F", "4e", 0, 0.9291, 0.25], ["F", "8f", 0.0358, 0.2499, 0.463], ["F", "8f", 0.2543, 0.0376, 0.1377]], "relaxed_in": "r²SCAN", "starting_structure": "a calculated one from the Alexandria database"}, "ground_state": {"method": "r²SCAN", "program": "dft", "energy_above_hull_meV_per_atom": 0, "band_gap_eV": 6.55, "magnetic_order": "none"}, "notes_on_the_results": {"notes": ["Spin–orbit coupling doesn't change the gap in r²SCAN on this structure, and so is taken not to change HSE06's."], "on_the_method": {"known_error": "In our tests on 19 halides to which it gave over 6 eV, HSE06 was 2 eV narrower than the measured gap on average."}}, "run_times": {"this_property": ["HSE06 single point with band energies (14 atoms, 32 k-points, bands at 2 k-points): 12 s on 16 vCPUs (AMD EPYC).", "r²SCAN+SOC single point with band energies (14 atoms, 60 k-points, with a search for the band edges over many further k-points): 10 s on 16 vCPUs (AMD EPYC).", "Together these used 5.9 vCPU-minutes.", "Of these, the runs added for a study of the band edges with spin–orbit coupling (methods run: r²SCAN+SOC) used 2.7 vCPU-minutes.", "A calculation may also rest on runs that weren't added for it."]}}